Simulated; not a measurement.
{"material": "amorphous Hf₀.₉Si₀.₁O₁.₄₅N₀.₃₆ on Si", "family": "amorphous insulators on silicon, germanium and other cubic channels", "design": {"channel": "Si", "host": "Hf", "guest": "Si", "share": 0.1, "nitrogen": 0.2}, "what": "one periodic stack of amorphous Hf₀.₉Si₀.₁O₁.₄₅N₀.₃₆ and Si(001), with two interfaces", "formula": "Hf37N18O71Si92", "method": "A stack is periodic, with two abrupt interfaces on Si(001), and has no native oxide, interlayer, hydrogen or fixed charge. The insulator has just enough extra anions to take the electrons of the faces' cut bonds. The insulator was melted and quenched between the faces by the learned potential PET-MAD, with every mass set to 25 u, under restraints that keep the channel whole, its back bonds free of anions, the anions apart and the film unpolarised. Then r²SCAN relaxed it for up to about eight steps at one k-point, with the channel's inner planes held, and lined up the two sides by the potentials at their atoms. The insulator's edges are medians over 6 cells of the glass alone, which PET-MAD quenched and r²SCAN relaxed. They are from PBE0 with 1/ε∞ of exact exchange, in one snapshot of PET-MAD's zero-point and 300 K vibrations. The channel's edges are HSE06's at r²SCAN's lattice, with the valence edge raised as spin–orbit coupling raises r²SCAN's. The code is our DFT code, but for the channel's lattice and spin–orbit shift and the glass's ε∞, which are VASP's.", "check_against_measurements": {"summary": "This method failed its check, against internal photoemission from one group on 12 channels and photoemission from seven groups on silicon. Between channels, a change in the insulator's conduction edge over the channel's valence edge was 0.68 eV off (root mean square), where 0.5 was allowed and predicting no change gives 0.70. A change of insulator was 0.69 eV off for electrons, against 0.64, and 0.87 for holes, against 0.92. Without silica, both were about twice as far off as predicting no change. Against internal photoemission, the conduction edges of insulators other than silica lay 0.5 eV too low on silicon, on average, and 0.5 eV too high on germanium. Barriers for holes were 0.7 eV too high on average, and Al₂O₃'s and HfO₂'s on silicon 0.9 to 2.3 eV too high. Nine of the alloy channels weren't compared, SiGe among them. The channel's gap, which the barrier for electrons subtracts, is unchecked, as are the density, the permittivity and the bonds.", "properties": {}}, "caveats": ["The potential feels no long-range field, and it sets where the ions near the interface end up, and so the interface's dipole. Melting eight pairs again in r²SCAN moved their mean barriers by up to 0.7 eV, and the standard errors leave that out.", "A stack has a gap if r²SCAN gives it over 0.3 eV at its one k-point. The others are averaged in, and the mean is unsound if they are the majority.", "By our own rule, a cell is partly crystallised if its cations' strongest Bragg peak is over half a perfect crystal's. Glassy ones have 0.15 to 0.4 of it, and some lie between.", "The hybrid's gaps of these glasses can miss those of real films by about 2 eV either way. Silica's is 9.9 eV against a measured 8.9 (Afanas'ev and Stesmans, 2000)."], "against_photoemission": "This very pair wasn't compared. In the check's Hf₀.₉Si₀.₁O₂ on Si, the insulator's conduction edge over the channel's valence edge is 0.25 eV below one group's measured value, and the barrier for holes is 0.63 eV above one group's measured value. Nitrogen moves the valence edge, and this design may miss by another amount.", "this_stack": {"electron_barrier_ev": 0.918, "hole_barrier_ev": 2.906, "r2scan_gap_at_one_k_point_ev": 0.076}, "mean_of_all_stacks": {"electron_barrier_ev": 1.272, "hole_barrier_ev": 2.552, "percent_with_a_gap": 80.0}, "partly_crystallised": false, "strongest_bragg_peak_of_the_cations": 0.37, "mean_atom_of_the_channel_faces": {"bonds_to_insulator_anions": 1.938, "bonds_to_insulator_cations": 0.062, "bonds_along_the_face": 0.0, "share_with_under_four_bonds": 0.062}, "largest_force_left_ev_angstrom": 0.325, "quench_ps": 13.8, "structure_from_learned_potential": {"lattice_angstrom": [[10.88, 0.0, 0.0], [0.0, 10.88, 0.0], [0.0, 0.0, 29.657]], "sites_fractional": [["Si", 0.0338, 0.0195, 0.4639], ["Si", 0.2182, 0.2401, 0.469], ["Si", 0.9642, 0.4703, 0.4665], ["Si", 0.2504, 0.7595, 0.4549], ["Si", 0.4784, 0.9663, 0.4605], ["Si", 0.7582, 0.2622, 0.4647], ["Si", 0.5176, 0.5146, 0.4536], ["Si", 0.7303, 0.7104, 0.4614], ["Si", 0.1137, 0.3726, 0.4186], ["Si", 0.3754, 0.1325, 0.4208], ["Si", 0.1185, 0.8777, 0.4109], ["Si", 0.3695, 0.6213, 0.4111], ["Si", 0.6279, 0.369, 0.4123], ["Si", 0.8786, 0.1239, 0.4191], ["Si", 0.6299, 0.8672, 0.416], ["Si", 0.8765, 0.6163, 0.4146], ["Si", 0.9969, 0.2474, 0.3691], ["Si", 0.253, 0.006, 0.3693], ["Si", 0.996, 0.7474, 0.3673], ["Si", 0.2437, 0.4928, 0.3687], ["Si", 0.4972, 0.2466, 0.3687], ["Si", 0.753, 0.9985, 0.3706], ["Si", 0.4995, 0.7497, 0.3674], ["Si", 0.7501, 0.4974, 0.3668], ["Si", 0.125, 0.125, 0.321], ["Si", 0.375, 0.375, 0.321], ["Si", 0.125, 0.625, 0.321], ["Si", 0.375, 0.875, 0.321], ["Si", 0.625, 0.125, 0.321], ["Si", 0.875, 0.375, 0.321], ["Si", 0.625, 0.625, 0.321], ["Si", 0.875, 0.875, 0.321], ["Si", 0.0, 0.0, 0.2751], ["Si", 0.25, 0.25, 0.2751], ["Si", 0.0, 0.5, 0.2751], ["Si", 0.25, 0.75, 0.2751], ["Si", 0.5, 0.0, 0.2751], ["Si", 0.75, 0.25, 0.2751], ["Si", 0.5, 0.5, 0.2751], ["Si", 0.75, 0.75, 0.2751], ["Si", 0.125, 0.375, 0.2293], ["Si", 0.375, 0.125, 0.2293], ["Si", 0.125, 0.875, 0.2293], ["Si", 0.375, 0.625, 0.2293], ["Si", 0.625, 0.375, 0.2293], ["Si", 0.875, 0.125, 0.2293], ["Si", 0.625, 0.875, 0.2293], ["Si", 0.875, 0.625, 0.2293], ["Si", 0.0, 0.25, 0.1834], ["Si", 0.25, 0.0, 0.1834], ["Si", 0.0, 0.75, 0.1834], ["Si", 0.25, 0.5, 0.1834], ["Si", 0.5, 0.25, 0.1834], ["Si", 0.75, 0.0, 0.1834], ["Si", 0.5, 0.75, 0.1834], ["Si", 0.75, 0.5, 0.1834], ["Si", 0.125, 0.125, 0.1376], ["Si", 0.375, 0.375, 0.1376], ["Si", 0.125, 0.625, 0.1376], ["Si", 0.375, 0.875, 0.1376], ["Si", 0.625, 0.125, 0.1376], ["Si", 0.875, 0.375, 0.1376], ["Si", 0.625, 0.625, 0.1376], ["Si", 0.875, 0.875, 0.1376], ["Si", 0.005, 0.9943, 0.0908], ["Si", 0.2569, 0.2467, 0.0924], ["Si", 0.0066, 0.4904, 0.0932], ["Si", 0.2584, 0.7485, 0.0901], ["Si", 0.5074, 0.9888, 0.0928], ["Si", 0.7599, 0.2469, 0.0924], ["Si", 0.5031, 0.4956, 0.0919], ["Si", 0.7593, 0.7457, 0.0922], ["Si", 0.134, 0.3719, 0.0467], ["Si", 0.3843, 0.1163, 0.0495], ["Si", 0.1359, 0.8756, 0.0435], ["Si", 0.388, 0.6215, 0.0442], ["Si", 0.6373, 0.3732, 0.0475], ["Si", 0.888, 0.1275, 0.0459], ["Si", 0.641, 0.8724, 0.0462], ["Si", 0.8934, 0.6212, 0.0478], ["Si", 0.028, 0.2364, 0.9988], ["Si", 0.2382, 0.0312, 0.9995], ["Si", 0.0358, 0.7224, 0.0007], ["Si", 0.2346, 0.5183, 0.0016], ["Si", 0.5306, 0.222, 0.0077], ["Si", 0.7458, 0.0216, 0.0014], ["Si", 0.5432, 0.7246, 0.0012], ["Si", 0.7311, 0.5356, 0.0091], ["O", 0.5927, 0.4692, 0.5728], ["Hf", 0.4328, 0.6102, 0.8302], ["O", 0.3102, 0.5029, 0.5863], ["N", 0.056, 0.1067, 0.7043], ["Hf", 0.9299, 0.6297, 0.8331], ["N", 0.8315, 0.674, 0.7738], ["O", 0.5018, 0.014, 0.6111], ["O", 0.44, 0.3923, 0.8413], ["O", 0.2749, 0.961, 0.5711], ["O", 0.9675, 0.8078, 0.5763], ["O", 0.3141, 0.4334, 0.7648], ["Hf", 0.6367, 0.0629, 0.6538], ["O", 0.2816, 0.4563, 0.9535], ["Si", 0.8314, 0.8028, 0.7403], ["Hf", 0.2506, 0.3609, 0.8224], ["O", 0.8415, 0.5288, 0.8948], ["Hf", 0.1706, 0.8401, 0.8413], ["Hf", 0.4356, 0.3988, 0.5542], ["O", 0.0634, 0.9596, 0.8901], ["O", 0.2603, 0.9365, 0.7481], ["O", 0.3248, 0.1823, 0.7991], ["Hf", 0.2079, 0.5897, 0.9075], ["Hf", 0.461, 0.1014, 0.8323], ["Hf", 0.1356, 0.4757, 0.5639], ["O", 0.5435, 0.7455, 0.8693], ["O", 0.2799, 0.2618, 0.8868], ["O", 0.9504, 0.956, 0.6381], ["N", 0.86, 0.1734, 0.7828], ["O", 0.2798, 0.4556, 0.6746], ["O", 0.0943, 0.6333, 0.694], ["O", 0.8255, 0.3992, 0.6538], ["O", 0.7955, 0.7353, 0.5125], ["O", 0.4746, 0.9423, 0.6922], ["N", 0.1357, 0.1368, 0.9754], ["Hf", 0.7001, 0.1001, 0.9056], ["Hf", 0.2648, 0.6293, 0.6483], ["O", 0.7556, 0.3984, 0.7462], ["O", 0.2235, 0.3121, 0.5236], ["N", 0.0962, 0.6093, 0.6106], ["O", 0.034, 0.372, 0.707], ["O", 0.3339, 0.7742, 0.8102], ["Hf", 0.2126, 0.1306, 0.558], ["O", 0.3224, 0.713, 0.7137], ["N", 0.0136, 0.5404, 0.5152], ["N", 0.799, 0.988, 0.9493], ["O", 0.0765, 0.3601, 0.6146], ["Hf", 0.6644, 0.8691, 0.8342], ["O", 0.4132, 0.5696, 0.8997], ["O", 0.3635, 0.7669, 0.619], ["O", 0.7949, 0.7464, 0.8697], ["Hf", 0.1859, 0.1095, 0.9069], ["O", 0.6553, 0.5586, 0.6886], ["O", 0.2666, 0.7705, 0.8964], ["Hf", 0.6308, 0.3456, 0.8458], ["Hf", 0.5798, 0.1098, 0.5533], ["O", 0.6269, 0.2294, 0.6294], ["Hf", 0.4129, 0.8738, 0.9081], ["N", 0.1957, 0.7407, 0.5107], ["O", 0.2539, 0.5469, 0.8387], ["O", 0.7232, 0.7816, 0.7009], ["N", 0.6382, 0.5317, 0.829], ["O", 0.1035, 0.2651, 0.7921], ["O", 0.482, 0.6983, 0.5466], ["Hf", 0.6419, 0.6342, 0.5503], ["O", 0.0973, 0.4508, 0.8887], ["N", 0.5419, 0.9672, 0.7919], ["O", 0.3042, 0.9932, 0.9503], ["Hf", 0.1504, 0.776, 0.7325], ["O", 0.0379, 0.1199, 0.5773], ["O", 0.4497, 0.2877, 0.9704], ["O", 0.9642, 0.9399, 0.5056], ["Hf", 0.9343, 0.3354, 0.7639], ["Si", 0.7246, 0.6707, 0.6621], ["Hf", 0.9403, 0.3679, 0.8971], ["Hf", 0.433, 0.8427, 0.7495], ["O", 0.0924, 0.0033, 0.8063], ["N", 0.3664, 0.8582, 0.4663], ["O", 0.4368, 0.4386, 0.4913], ["O", 0.0471, 0.718, 0.8773], ["O", 0.9455, 0.7825, 0.9638], ["N", 0.1393, 0.6252, 0.977], ["Si", 0.9469, 0.0002, 0.6913], ["Hf", 0.368, 0.832, 0.5344], ["O", 0.7405, 0.0369, 0.5908], ["O", 0.9512, 0.3165, 0.9611], ["O", 0.5382, 0.695, 0.7729], ["N", 0.6485, 0.6277, 0.9742], ["O", 0.7829, 0.2563, 0.8785], ["O", 0.6816, 0.7075, 0.613], ["Hf", 0.7026, 0.0883, 0.7617], ["O", 0.4243, 0.2152, 0.5594], ["O", 0.8616, 0.365, 0.4818], ["O", 0.9376, 0.4476, 0.8178], ["O", 0.8742, 0.6454, 0.659], ["Hf", 0.6663, 0.5968, 0.8978], ["N", 0.6291, 0.6005, 0.479], ["Hf", 0.0134, 0.77, 0.6417], ["O", 0.3115, 0.9989, 0.8649], ["Hf", 0.3449, 0.9396, 0.6387], ["O", 0.6089, 0.424, 0.9107], ["O", 0.8006, 0.0371, 0.6974], ["O", 0.6885, 0.2011, 0.5084], ["Hf", 0.1401, 0.236, 0.6644], ["O", 0.5363, 0.2075, 0.8863], ["O", 0.1737, 0.8442, 0.6621], ["Hf", 0.1867, 0.109, 0.759], ["Hf", 0.9831, 0.4857, 0.6571], ["O", 0.4757, 0.8091, 0.9639], ["O", 0.273, 0.2435, 0.7127], ["O", 0.6267, 0.1757, 0.7104], ["Hf", 0.9054, 0.8704, 0.9087], ["O", 0.0304, 0.1994, 0.8808], ["N", 0.5109, 0.9756, 0.5173], ["O", 0.6351, 0.1276, 0.9829], ["O", 0.564, 0.977, 0.8835], ["Hf", 0.6804, 0.571, 0.7616], ["Hf", 0.4215, 0.3769, 0.9139], ["Hf", 0.9488, 0.0932, 0.834], ["O", 0.0788, 0.7341, 0.7943], ["N", 0.1454, 0.1089, 0.4896], ["Hf", 0.9126, 0.9929, 0.5714], ["O", 0.7736, 0.9065, 0.7749], ["Hf", 0.0086, 0.7329, 0.5164], ["Hf", 0.662, 0.3526, 0.6805], ["N", 0.8004, 0.9951, 0.8595], ["Si", 0.3472, 0.3822, 0.7152], ["O", 0.2496, 0.1269, 0.6295], ["O", 0.6028, 0.2049, 0.8029], ["O", 0.4923, 0.3829, 0.7071], ["N", 0.9657, 0.8552, 0.7161]]}, "structure_after_r2scan": {"lattice_angstrom": [[10.88, 0.0, 0.0], [0.0, 10.88, 0.0], [0.0, 0.0, 29.657]], "sites_fractional": [["Si", 0.0301, 0.0216, 0.4634], ["Si", 0.2122, 0.2456, 0.4652], ["Si", 0.9614, 0.4758, 0.4611], ["Si", 0.2475, 0.7674, 0.4546], ["Si", 0.475, 0.9725, 0.4583], ["Si", 0.7552, 0.2675, 0.4611], ["Si", 0.5168, 0.5202, 0.452], ["Si", 0.734, 0.7116, 0.459], ["Si", 0.1112, 0.377, 0.4149], ["Si", 0.3723, 0.1373, 0.4195], ["Si", 0.1149, 0.8821, 0.4104], ["Si", 0.3662, 0.627, 0.4115], ["Si", 0.6237, 0.373, 0.4106], ["Si", 0.8756, 0.1244, 0.4185], ["Si", 0.6294, 0.871, 0.416], ["Si", 0.8741, 0.6197, 0.4109], ["Si", 0.9953, 0.2461, 0.3681], ["Si", 0.2524, 0.0069, 0.3687], ["Si", 0.9975, 0.7493, 0.3663], ["Si", 0.2458, 0.496, 0.3677], ["Si", 0.4964, 0.2473, 0.3674], ["Si", 0.7524, 0.9985, 0.3696], ["Si", 0.5, 0.7511, 0.3675], ["Si", 0.7483, 0.4972, 0.3653], ["Si", 0.125, 0.125, 0.321], ["Si", 0.375, 0.375, 0.321], ["Si", 0.125, 0.625, 0.321], ["Si", 0.375, 0.875, 0.321], ["Si", 0.625, 0.125, 0.321], ["Si", 0.875, 0.375, 0.321], ["Si", 0.625, 0.625, 0.321], ["Si", 0.875, 0.875, 0.321], ["Si", 0.0, 0.0, 0.2751], ["Si", 0.25, 0.25, 0.2751], ["Si", 0.0, 0.5, 0.2751], ["Si", 0.25, 0.75, 0.2751], ["Si", 0.5, 0.0, 0.2751], ["Si", 0.75, 0.25, 0.2751], ["Si", 0.5, 0.5, 0.2751], ["Si", 0.75, 0.75, 0.2751], ["Si", 0.125, 0.375, 0.2293], ["Si", 0.375, 0.125, 0.2293], ["Si", 0.125, 0.875, 0.2293], ["Si", 0.375, 0.625, 0.2293], ["Si", 0.625, 0.375, 0.2293], ["Si", 0.875, 0.125, 0.2293], ["Si", 0.625, 0.875, 0.2293], ["Si", 0.875, 0.625, 0.2293], ["Si", 0.0, 0.25, 0.1834], ["Si", 0.25, 0.0, 0.1834], ["Si", 0.0, 0.75, 0.1834], ["Si", 0.25, 0.5, 0.1834], ["Si", 0.5, 0.25, 0.1834], ["Si", 0.75, 0.0, 0.1834], ["Si", 0.5, 0.75, 0.1834], ["Si", 0.75, 0.5, 0.1834], ["Si", 0.125, 0.125, 0.1376], ["Si", 0.375, 0.375, 0.1376], ["Si", 0.125, 0.625, 0.1376], ["Si", 0.375, 0.875, 0.1376], ["Si", 0.625, 0.125, 0.1376], ["Si", 0.875, 0.375, 0.1376], ["Si", 0.625, 0.625, 0.1376], ["Si", 0.875, 0.875, 0.1376], ["Si", 0.0001, 0.9986, 0.0902], ["Si", 0.2517, 0.2517, 0.0911], ["Si", 0.0018, 0.4953, 0.0916], ["Si", 0.2532, 0.752, 0.0892], ["Si", 0.5001, 0.9951, 0.0917], ["Si", 0.7541, 0.2514, 0.0917], ["Si", 0.4971, 0.5009, 0.0908], ["Si", 0.7518, 0.7519, 0.0914], ["Si", 0.1289, 0.3765, 0.0435], ["Si", 0.375, 0.1204, 0.0466], ["Si", 0.129, 0.88, 0.042], ["Si", 0.3774, 0.6235, 0.0414], ["Si", 0.6277, 0.3752, 0.046], ["Si", 0.8784, 0.1296, 0.0443], ["Si", 0.6293, 0.8768, 0.0443], ["Si", 0.8826, 0.6261, 0.0466], ["Si", 0.0191, 0.2387, 0.9977], ["Si", 0.228, 0.0351, 0.996], ["Si", 0.0223, 0.7307, 0.9997], ["Si", 0.2244, 0.5247, 0.9956], ["Si", 0.5155, 0.2317, 0.0038], ["Si", 0.7314, 0.028, 0.9995], ["Si", 0.5288, 0.7304, 0.9989], ["Si", 0.7222, 0.5361, 0.0069], ["O", 0.591, 0.4819, 0.5702], ["Hf", 0.4236, 0.6165, 0.8258], ["O", 0.3013, 0.5207, 0.5809], ["N", 0.0372, 0.1162, 0.7013], ["Hf", 0.8911, 0.6149, 0.8425], ["N", 0.826, 0.6767, 0.7765], ["O", 0.4877, 0.0262, 0.6067], ["O", 0.4329, 0.3942, 0.8354], ["O", 0.2664, 0.9778, 0.5668], ["O", 0.9346, 0.825, 0.5763], ["O", 0.3057, 0.4547, 0.7596], ["Hf", 0.62, 0.0718, 0.651], ["O", 0.2633, 0.475, 0.9435], ["Si", 0.8269, 0.8035, 0.742], ["Hf", 0.2477, 0.3642, 0.815], ["O", 0.8004, 0.5221, 0.8943], ["Hf", 0.1553, 0.8534, 0.8347], ["Hf", 0.4327, 0.4136, 0.553], ["O", 0.0427, 0.9736, 0.8854], ["O", 0.2476, 0.9508, 0.7418], ["O", 0.3151, 0.1893, 0.7918], ["Hf", 0.163, 0.6086, 0.9038], ["Hf", 0.4482, 0.1095, 0.8284], ["Hf", 0.1297, 0.4802, 0.5583], ["O", 0.5222, 0.7574, 0.8623], ["O", 0.2623, 0.2691, 0.8805], ["O", 0.9376, 0.9709, 0.636], ["N", 0.8468, 0.1773, 0.7792], ["O", 0.2664, 0.4804, 0.6689], ["O", 0.0847, 0.6471, 0.6837], ["O", 0.8094, 0.4081, 0.6458], ["O", 0.801, 0.7333, 0.5097], ["O", 0.4665, 0.9555, 0.6877], ["N", 0.1248, 0.1404, 0.9718], ["Hf", 0.6771, 0.1032, 0.9043], ["Hf", 0.2514, 0.6491, 0.639], ["O", 0.7421, 0.4081, 0.7396], ["O", 0.2152, 0.3224, 0.5186], ["N", 0.0788, 0.6334, 0.5967], ["O", 0.0108, 0.3828, 0.7015], ["O", 0.322, 0.7815, 0.8038], ["Hf", 0.2055, 0.1457, 0.5555], ["O", 0.3155, 0.7313, 0.7041], ["N", 0.0141, 0.5432, 0.5092], ["N", 0.7815, 0.9922, 0.9471], ["O", 0.0661, 0.3725, 0.61], ["Hf", 0.6516, 0.8741, 0.8313], ["O", 0.437, 0.5748, 0.8947], ["O", 0.3509, 0.7861, 0.6093], ["O", 0.7679, 0.7493, 0.8732], ["Hf", 0.1699, 0.1163, 0.9033], ["O", 0.6381, 0.5629, 0.6832], ["O", 0.2498, 0.7721, 0.8895], ["Hf", 0.6233, 0.3558, 0.8421], ["Hf", 0.5717, 0.1244, 0.5509], ["O", 0.6087, 0.238, 0.6248], ["Hf", 0.3953, 0.8779, 0.9038], ["N", 0.194, 0.7512, 0.5097], ["O", 0.247, 0.538, 0.8443], ["O", 0.7137, 0.7715, 0.7044], ["N", 0.6206, 0.5408, 0.8232], ["O", 0.0923, 0.2835, 0.7866], ["O", 0.4836, 0.7086, 0.5404], ["Hf", 0.6424, 0.6462, 0.5479], ["O", 0.0313, 0.4985, 0.8814], ["N", 0.5316, 0.9748, 0.788], ["O", 0.2903, 0.9966, 0.9458], ["Hf", 0.1438, 0.7865, 0.7255], ["O", 0.0299, 0.1344, 0.5753], ["O", 0.4339, 0.2968, 0.9657], ["O", 0.9654, 0.9446, 0.5061], ["Hf", 0.9147, 0.3417, 0.7609], ["Si", 0.7109, 0.6769, 0.6601], ["Hf", 0.9125, 0.3656, 0.8971], ["Hf", 0.4218, 0.8517, 0.7455], ["O", 0.0748, 0.0193, 0.8022], ["N", 0.3644, 0.8651, 0.4636], ["O", 0.4363, 0.4441, 0.4898], ["O", 0.0217, 0.7336, 0.8703], ["O", 0.9391, 0.79, 0.9601], ["N", 0.124, 0.6328, 0.9743], ["Si", 0.9292, 0.0068, 0.6897], ["Hf", 0.367, 0.8447, 0.5338], ["O", 0.7282, 0.0486, 0.5884], ["O", 0.9418, 0.3182, 0.9595], ["O", 0.523, 0.7013, 0.7668], ["N", 0.6335, 0.6289, 0.9732], ["O", 0.7697, 0.2511, 0.8761], ["O", 0.6668, 0.7236, 0.6121], ["Hf", 0.6876, 0.0941, 0.7584], ["O", 0.415, 0.2308, 0.5561], ["O", 0.8599, 0.37, 0.4763], ["O", 0.8894, 0.4347, 0.8176], ["O", 0.8599, 0.6525, 0.6548], ["Hf", 0.6258, 0.6054, 0.9003], ["N", 0.6308, 0.6039, 0.4762], ["Hf", 0.9954, 0.7832, 0.6382], ["O", 0.294, 0.0054, 0.8594], ["Hf", 0.3307, 0.9568, 0.6349], ["O", 0.595, 0.4193, 0.9062], ["O", 0.7818, 0.0384, 0.6945], ["O", 0.6837, 0.2106, 0.5052], ["Hf", 0.1182, 0.2441, 0.6605], ["O", 0.5194, 0.2114, 0.8821], ["O", 0.1609, 0.8572, 0.6541], ["Hf", 0.1685, 0.1194, 0.7554], ["Hf", 0.9646, 0.4924, 0.6508], ["O", 0.4655, 0.8053, 0.9571], ["O", 0.2491, 0.2659, 0.7077], ["O", 0.6182, 0.1877, 0.7069], ["Hf", 0.8868, 0.8785, 0.907], ["O", 0.0182, 0.2146, 0.8768], ["N", 0.5054, 0.9884, 0.5147], ["O", 0.6207, 0.1349, 0.979], ["O", 0.5448, 0.9821, 0.8797], ["Hf", 0.6709, 0.5831, 0.7577], ["Hf", 0.4059, 0.3832, 0.9083], ["Hf", 0.928, 0.102, 0.8334], ["O", 0.083, 0.7548, 0.7865], ["N", 0.1409, 0.1162, 0.4866], ["Hf", 0.9013, 0.0087, 0.5694], ["O", 0.765, 0.9121, 0.7732], ["Hf", 0.0135, 0.7298, 0.5253], ["Hf", 0.6456, 0.3618, 0.6757], ["N", 0.7818, 0.9997, 0.8574], ["Si", 0.3289, 0.401, 0.7089], ["O", 0.2378, 0.1384, 0.6275], ["O", 0.5903, 0.2115, 0.7996], ["O", 0.4722, 0.3881, 0.6985], ["N", 0.9527, 0.8601, 0.7124]]}, "definitions": "The barrier for holes is the channel's valence edge less the insulator's, and that for electrons is the insulator's conduction edge less the channel's. By our own rule, the glass's valence edge passes over one filled level for every 20 anions, which in oxides usually puts it 0.2 to 0.7 eV under the highest, and with nitrogen can put it further. Its conduction edge passes over up to as many empty levels that are spread over fewer than ten atoms.", "run_times": ["r²SCAN and HSE06 on the channel's crystal in our DFT code (8 atoms): 26 s on 16 vCPUs (Intel Xeon).", "melt, quench and vibrations of the glass with PET-MAD, 6 runs (107 atoms): 871 to 2,624 s each on 4 vCPUs (AMD EPYC, Intel Xeon).", "r²SCAN relaxation of the glass in our DFT code, 6 runs (107 atoms): 244 to 1,054 s each on 16 vCPUs (AMD EPYC, Intel Xeon).", "levels of the glass in our DFT code, once with HSE06 and twice with dielectric-dependent PBE0, 6 runs (107 atoms): 476 to 722 s each on 16 vCPUs (AMD EPYC, Intel Xeon).", "melt and quench of the insulator on the channel with PET-MAD, 10 runs (218 atoms): 851 to 2,001 s each on 16 vCPUs (AMD EPYC, Intel Xeon).", "r²SCAN relaxation of the stack in our DFT code, 10 runs (218 atoms): 180 to 528 s each on 16 vCPUs (AMD EPYC, Intel Xeon)."]}